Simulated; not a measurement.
{"formula": "SrZn2Cl6", "space_group": "C2/c", "property": "orbital make-up of the electronic states", "method": {"name": "r²SCAN+rVV10, with Löwdin's projections of the states", "program": "our DFT code", "known_error": "In our tests on 61 crystals, our DFT code and VASP agreed within 0.05 eV on a centre and 1 point on a share nine times in ten, but another choice of orbitals often changes a share by 10 to 60% of itself, and typically moves a centre by 0.1 eV, or by 0.3 for an early metal's d and 0.7 for a metal's p."}, "notes": ["Our DFT code projects the states on free atoms' orbitals, made orthogonal by Löwdin's method, and our own script averages over energy, so counts and shares are approximate.", "A shell's centre is the mean energy of the middle 80% of its filled states, over all its element's atoms, and its marks are the means around their 10% and 90% points. Its count includes its share of the bonds, so a formally empty shell has one too.", "In our tests against measurement (in arXiv:1505.05245 and arXiv:2007.11150), r²SCAN put the d states of Zn and Cd 1.6 to 3.2 eV too high.", "Energies are from the valence-band top, and states are counted down to −17 eV. A shell may have gaps between its marks, so its centre is a mean and needn't be a level. Weight in a distant band can pull a mark far out, and the centre too.", "The shares of the highest filled and the lowest empty state are means over any states that are degenerate with them. Those within 0.3 eV can differ, since a flatter band nearby can outweigh that state.", "The empty d shell of Sr is projected on for the shares, and not for the counts.", "The d shell of Sr is wide enough to take in part of the neighbours' states, so its weight in the filled states can be too high.", "The remaining notes are on the crystal's structure and ground state.", "The gap of a halide in r²SCAN+rVV10 is typically 25 to 35% too narrow, by our tests."], "caution": "Some of these results are doubtful; see the notes after them.", "values": {"filled_shells": {"Zn 3d": {"electrons_per_atom": 10.0, "centre_eV": -5.15, "lower_mark_eV": -5.4, "upper_mark_eV": -3.8}, "Cl 3p": {"electrons_per_atom": 5.7, "centre_eV": -1.62, "lower_mark_eV": -3.9, "upper_mark_eV": -0.4}}, "shares_within_0.3_eV_of_the_valence_band_top_percent": {"Cl 3p": 94, "Zn 3d": 3, "Sr 4d": 1, "the rest": 1}, "shares_within_0.3_eV_of_the_conduction_band_bottom_percent": {"Cl 3p": 13, "Sr 4d": 1, "the rest": 85}, "shares_of_the_highest_filled_state_percent": {"Cl 3p": 95, "Zn 3d": 3, "Sr 4d": 1, "the rest": 1}, "shares_of_the_lowest_empty_state_percent": {"Cl 3p": 11, "Sr 4d": 1, "the rest": 89}}, "structure": {"cell": {"a": 13.235, "b": 10.914, "c": 6.802, "beta": 109.98}, "sites": [["Sr", "4e", 0, 0.1617, 0.25], ["Zn", "8f", 0.1968, 0.4293, 0.2148], ["Cl", "8f", 0.1232, 0.0533, 0.6544], ["Cl", "8f", 0.1208, 0.2715, 0.0167], ["Cl", "8f", 0.1398, 0.4001, 0.4998]], "relaxed_in": "r²SCAN+rVV10", "starting_structure": "a calculated one from the Alexandria database"}, "ground_state": {"method": "r²SCAN+rVV10", "program": "our DFT code", "energy_above_hull_meV_per_atom": 49, "magnetic_order": "none"}, "notes_on_the_results": {"notes": ["The rest of the states lies in shells that aren't named, such as most elements' outer s, or in no orbital, as between the atoms. At the conduction-band bottom it is so large that the named shells are a poor description. Most metals' empty p shells aren't projected on, so their neighbours' counts and shares take in part of that weight.", "The remaining notes are on the crystal's structure and ground state.", "The crystal's relaxation moved far from the starting structure."]}, "run_times": {"this_property": ["Our DFT code, r²SCAN+rVV10 single point with density of states, 2 runs (18 atoms, 36 k-points, 441-point k-mesh for the density of states): 63 to 66 s each on 16 vCPUs (Intel Xeon).", "Of these, the runs added for the analysis of the shells (methods run: r²SCAN+rVV10) used 18 vCPU-minutes.", "Of these, the runs added for the analysis of the band edges (methods run: r²SCAN+rVV10) used 17 vCPU-minutes.", "A calculation may also rest on runs that weren't added for it."]}}